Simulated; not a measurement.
{"formula": "RhRuO4", "space_group": "Cmmm", "property": "a calculation that gave no result", "of": {"calculation": "magnetocrystalline anisotropy", "settings": {"functional": "r2SCAN", "self-consistent": false}}, "method": {"name": "magnetocrystalline anisotropy, for the crystal as relaxed in r²SCAN", "program": "dft"}, "notes": ["The remaining notes are on the crystal's structure and ground state.", "Without a U, r²SCAN can turn an insulating oxide or halide with moments into a metal.", "r²SCAN can give a metal moments that are too large, or that the real one lacks, and can choose the wrong order."], "caution": "The crystal's structure or ground state is in some doubt; see the notes after the results.", "structure": {"cell": {"a": 6.305, "b": 6.386, "c": 3.1}, "sites": [["Rh", "2a", 0, 0, 0], ["Ru", "2c", 0.5, 0, 0.5], ["O", "4h", 0.1979, 0, 0.5], ["O", "4i", 0, 0.3099, 0]], "relaxed_in": "r²SCAN", "starting_structure": "a calculated one from the Open Quantum Materials Database"}, "ground_state": {"method": "r²SCAN", "program": "dft", "energy_above_hull_meV_per_atom": 0, "magnetic_order": "antiferromagnetic"}, "notes_on_the_results": {"notes": ["The anisotropy is not settled, since the spins' response to spin–orbit coupling could not be solved.", "The remaining notes are on the crystal's structure and ground state.", "The ground state leaves out spin–orbit coupling, which is strong on Ru, and can change or remove the moments, and with them the order and any gap."]}, "run_times": {"this_calculation": ["r²SCAN single point with force-theorem magnetic anisotropy, stopped by an error (12 atoms, 7×7×7 k-mesh, spin-polarised): 20 s on 16 vCPUs (AMD EPYC)."]}}